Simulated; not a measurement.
{"formula": "CaPdIn6", "space_group": "P4/mmm", "property": "Bader charges", "method": {"name": "r²SCAN, with Bader's analysis of the density", "program": "our DFT code", "known_error": "In our tests on over 100 crystals, our DFT code's and VASP's mean charges of an element differed by 0.01 e in the median, and by about 0.3 e at most, in perchlorates, where our DFT code's match a calculation with all the electrons."}, "notes": ["Sites are numbered by element in the order of the structure's list, and are given only where an element's atoms differ by 0.05 e or more.", "A Bader charge is not an oxidation state: in a salt it's usually smaller, and in an alloy it also counts how the atoms share the space.", "Our own script averages the atoms' charges, and gives any maximum of the density on a bond between two like atoms of a non-metal or metalloid to those atoms.", "Electrons between the atoms, as in an electride, count as an atom's unless the density has a maximum there."], "structure": {"cell": {"a": 4.59, "c": 9.599}, "sites": [["Ca", "1a", 0, 0, 0], ["Pd", "1b", 0, 0, 0.5], ["In", "2h", 0.5, 0.5, 0.1432], ["In", "4i", 0, 0.5, 0.3362]], "relaxed_in": "r²SCAN", "starting_structure": "a calculated one from the Alexandria database"}, "values": {"mean_charges_e": {"Ca": 1.41, "Pd": -0.89, "In": -0.09}, "charges_of_unlike_sites_e": {"In1": -0.64, "In2": 0.19}, "mean_basin_volumes_Å3": {"Ca": 17.3, "Pd": 22.0, "In": 27.2}}, "ground_state": {"method": "r²SCAN", "program": "our DFT code", "energy_above_hull_meV_per_atom": 40, "magnetic_order": "none"}, "run_times": {"this_property": ["Our DFT code, r²SCAN single point with Bader charges (8 atoms, 432 k-points): 23 s on 4 vCPUs (Intel Xeon)."]}}